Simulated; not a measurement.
{"material": "amorphous La₂O₃ on 4H-SiC", "family": "amorphous insulators on GaN and silicon carbide", "design": {"channel": "4H-SiC", "host": "La", "guest": null, "share": 0.2, "nitrogen": 0}, "what": "one periodic stack of amorphous La₂O₃ and 4H-SiC(0001), with two interfaces", "formula": "La34C120H24O63Si120", "method": "Quenched from the melt with the learned potential PET-MAD, and partly relaxed in r²SCAN with the channel's inner planes held. The barriers use this stack's line-up, HSE06 edges for the channel, and dielectric-dependent PBE0 edges for the vibrating glass. The channel is two mirrored halves, whose backs are capped with hydrogen and face each other across a gap.", "check_against_measurements": {"summary": "Barriers for holes were compared with 18 photoemission values from three groups, mostly of simple oxides on GaN. A change of insulator within one group's values was 0.63 eV off, against 1.03 eV for predicting no change, but among the metal oxides alone it was hardly better than predicting no change. Barriers for electrons failed the same check (1.6 eV off, no better than no change), and oxynitrides, the interface's own dipole and the other properties are unchecked.", "properties": {"barrier for holes": {"bar": "missed, with an error in a change of 0.63 eV, where 0.5 was allowed and predicting no change gives 1.03", "least_change_taken_as_resolved": "0.65 eV"}}, "failed": {"barrier for electrons": "an error in a change of 1.63 eV, against a bar of 0.50 and 1.60 for predicting no change"}}, "caveats": ["The hybrid's gaps of these glasses can miss those of real films by about 2 eV either way. Silica's is 9.9 eV against a measured 8.9 (Afanas'ev and Stesmans, 2000), and MgO's barriers on GaN are 2.3 eV for holes and 0.1 for electrons, against a measured 1.2 and 2.8 (Supardan and colleagues, 2019)."], "caution": "Some of these results are doubtful; see the notes after them.", "quench_ps": 13.8, "barriers_ev": {"electrons": -0.253, "holes": 2.182}, "r2scan_gap_at_one_k_point_ev": 0.865, "largest_force_left_ev_angstrom": 0.146, "structure_from_learned_potential": {"lattice_angstrom": [[9.228, 5.328, 0.0], [-9.228, 5.328, 0.0], [0.0, 0.0, 46.61]], "sites_fractional": [["Si", 0.0013, 0.4969, 0.5891], ["Si", 0.1672, 0.8316, 0.5873], ["Si", 0.0123, 0.0035, 0.5881], ["Si", 0.165, 0.333, 0.5888], ["Si", 0.3355, 0.6681, 0.589], ["Si", 0.3402, 0.1794, 0.5874], ["Si", 0.4958, 0.5038, 0.5884], ["Si", 0.6692, 0.8348, 0.588], ["Si", 0.4991, 0.004, 0.5894], ["Si", 0.6711, 0.3343, 0.5892], ["Si", 0.8359, 0.669, 0.5901], ["Si", 0.8354, 0.1603, 0.5875], ["C", 0.1676, 0.6651, 0.5751], ["C", 0.3335, 0.0041, 0.5753], ["C", 0.171, 0.1716, 0.5741], ["C", 0.3305, 0.5007, 0.5744], ["C", 0.5014, 0.8369, 0.5755], ["C", 0.5074, 0.3408, 0.5747], ["C", 0.6681, 0.6672, 0.5755], ["C", 0.8393, 0.9971, 0.5744], ["C", 0.668, 0.1661, 0.5754], ["C", 0.8366, 0.5023, 0.576], ["C", 0.0012, 0.8321, 0.5748], ["C", 0.9989, 0.3316, 0.5747], ["Si", 0.1666, 0.6658, 0.5342], ["Si", 0.3334, 0.0008, 0.5343], ["Si", 0.1672, 0.1677, 0.5338], ["Si", 0.3326, 0.5001, 0.5341], ["Si", 0.5001, 0.8341, 0.5345], ["Si", 0.5016, 0.335, 0.5341], ["Si", 0.6671, 0.6666, 0.5345], ["Si", 0.8345, 0.9993, 0.534], ["Si", 0.6666, 0.1664, 0.5344], ["Si", 0.8338, 0.5005, 0.5347], ["Si", 0.9996, 0.8327, 0.5341], ["Si", 0.9999, 0.3332, 0.5341], ["C", 0.1667, 0.5, 0.5205], ["C", 0.3333, 0.8333, 0.5205], ["C", 0.1667, 1.0, 0.5205], ["C", 0.3333, 0.3333, 0.5205], ["C", 0.5, 0.6667, 0.5205], ["C", 0.5, 0.1667, 0.5205], ["C", 0.6667, 0.5, 0.5205], ["C", 0.8333, 0.8333, 0.5205], ["C", 0.6667, 1.0, 0.5205], ["C", 0.8333, 0.3333, 0.5205], ["C", 0.0, 0.6667, 0.5205], ["C", 0.0, 0.1667, 0.5205], ["Si", 0.1667, 0.5, 0.4799], ["Si", 0.3333, 0.8333, 0.4799], ["Si", 0.1667, 1.0, 0.4799], ["Si", 0.3333, 0.3333, 0.4799], ["Si", 0.5, 0.6667, 0.4799], ["Si", 0.5, 0.1667, 0.4799], ["Si", 0.6667, 0.5, 0.4799], ["Si", 0.8333, 0.8333, 0.4799], ["Si", 0.6667, 1.0, 0.4799], ["Si", 0.8333, 0.3333, 0.4799], ["Si", 0.0, 0.6667, 0.4799], ["Si", 0.0, 0.1667, 0.4799], ["C", 0.1667, 0.6667, 0.4664], ["C", 0.3333, 0.0, 0.4664], ["C", 0.1667, 0.1667, 0.4664], ["C", 0.3333, 0.5, 0.4664], ["C", 0.5, 0.8333, 0.4664], ["C", 0.5, 0.3333, 0.4664], ["C", 0.6667, 0.6667, 0.4664], ["C", 0.8333, 0.0, 0.4664], ["C", 0.6667, 0.1667, 0.4664], ["C", 0.8333, 0.5, 0.4664], ["C", 0.0, 0.8333, 0.4664], ["C", 0.0, 0.3333, 0.4664], ["Si", 0.1667, 0.6667, 0.4259], ["Si", 0.3333, 0.0, 0.4259], ["Si", 0.1667, 0.1667, 0.4259], ["Si", 0.3333, 0.5, 0.4259], ["Si", 0.5, 0.8333, 0.4259], ["Si", 0.5, 0.3333, 0.4259], ["Si", 0.6667, 0.6667, 0.4259], ["Si", 0.8333, 0.0, 0.4259], ["Si", 0.6667, 0.1667, 0.4259], ["Si", 0.8333, 0.5, 0.4259], ["Si", 0.0, 0.8333, 0.4259], ["Si", 0.0, 0.3333, 0.4259], ["C", 1.0, 0.5, 0.4125], ["C", 0.1667, 0.8333, 0.4125], ["C", 0.0, 0.0, 0.4125], ["C", 0.1667, 0.3333, 0.4125], ["C", 0.3333, 0.6667, 0.4125], ["C", 0.3333, 0.1667, 0.4125], ["C", 0.5, 0.5, 0.4125], ["C", 0.6667, 0.8333, 0.4125], ["C", 0.5, 1.0, 0.4125], ["C", 0.6667, 0.3333, 0.4125], ["C", 0.8333, 0.6667, 0.4125], ["C", 0.8333, 0.1667, 0.4125], ["Si", 1.0, 0.5, 0.3719], ["Si", 0.1667, 0.8333, 0.3719], ["Si", 0.0, 0.0, 0.3719], ["Si", 0.1667, 0.3333, 0.3719], ["Si", 0.3333, 0.6667, 0.3719], ["Si", 0.3333, 0.1667, 0.3719], ["Si", 0.5, 0.5, 0.3719], ["Si", 0.6667, 0.8333, 0.3719], ["Si", 0.5, 1.0, 0.3719], ["Si", 0.6667, 0.3333, 0.3719], ["Si", 0.8333, 0.6667, 0.3719], ["Si", 0.8333, 0.1667, 0.3719], ["C", 0.1667, 0.6667, 0.3583], ["C", 0.3333, 0.0, 0.3583], ["C", 0.1667, 0.1667, 0.3583], ["C", 0.3333, 0.5, 0.3583], ["C", 0.5, 0.8333, 0.3583], ["C", 0.5, 0.3333, 0.3583], ["C", 0.6667, 0.6667, 0.3583], ["C", 0.8333, 0.0, 0.3583], ["C", 0.6667, 0.1667, 0.3583], ["C", 0.8333, 0.5, 0.3583], ["C", 0.0, 0.8333, 0.3583], ["C", 0.0, 0.3333, 0.3583], ["H", 0.1667, 0.6667, 0.3354], ["H", 0.3333, 0.0, 0.3354], ["H", 0.1667, 0.1667, 0.3354], ["H", 0.3333, 0.5, 0.3354], ["H", 0.5, 0.8333, 0.3354], ["H", 0.5, 0.3333, 0.3354], ["H", 0.6667, 0.6667, 0.3354], ["H", 0.8333, 0.0, 0.3354], ["H", 0.6667, 0.1667, 0.3354], ["H", 0.8333, 0.5, 0.3354], ["H", 0.0, 0.8333, 0.3354], ["H", 0.0, 0.3333, 0.3354], ["Si", 0.9993, 0.5032, 0.9997], ["Si", 0.1676, 0.8343, 0.0047], ["Si", 0.0064, 0.0062, 0.0004], ["Si", 0.1672, 0.3347, 0.9985], ["Si", 0.3293, 0.6661, 0.0002], ["Si", 0.3373, 0.1649, 0.0004], ["Si", 0.5, 0.501, 0.9981], ["Si", 0.669, 0.8339, 0.0007], ["Si", 0.4995, 0.9939, 0.0007], ["Si", 0.6671, 0.3327, 0.9987], ["Si", 0.8356, 0.6697, 0.9981], ["Si", 0.8322, 0.1666, 0.9984], ["C", 0.1649, 0.6659, 0.0149], ["C", 0.3358, 0.9994, 0.0148], ["C", 0.1719, 0.1709, 0.0136], ["C", 0.3332, 0.5005, 0.0127], ["C", 0.4996, 0.8294, 0.0143], ["C", 0.5017, 0.3348, 0.0128], ["C", 0.6682, 0.666, 0.0129], ["C", 0.8362, 0.0025, 0.0134], ["C", 0.6658, 0.1654, 0.013], ["C", 0.8324, 0.5015, 0.0128], ["C", 0.9995, 0.8351, 0.0137], ["C", 0.9999, 0.3346, 0.0125], ["Si", 0.1663, 0.6663, 0.0548], ["Si", 0.3338, 0.0, 0.0548], ["Si", 0.1677, 0.168, 0.0539], ["Si", 0.3335, 0.4999, 0.0534], ["Si", 0.5, 0.8324, 0.0542], ["Si", 0.5006, 0.3341, 0.0535], ["Si", 0.6668, 0.666, 0.0535], ["Si", 0.8339, 0.0009, 0.0538], ["Si", 0.6668, 0.1668, 0.0536], ["Si", 0.8327, 0.5001, 0.0534], ["Si", 0.9995, 0.8333, 0.0543], ["Si", 0.9998, 0.3334, 0.0533], ["C", 0.1667, 0.5, 0.0674], ["C", 0.3333, 0.8333, 0.0674], ["C", 0.1667, 1.0, 0.0674], ["C", 0.3333, 0.3333, 0.0674], ["C", 0.5, 0.6667, 0.0674], ["C", 0.5, 0.1667, 0.0674], ["C", 0.6667, 0.5, 0.0674], ["C", 0.8333, 0.8333, 0.0674], ["C", 0.6667, 1.0, 0.0674], ["C", 0.8333, 0.3333, 0.0674], ["C", 0.0, 0.6667, 0.0674], ["C", 0.0, 0.1667, 0.0674], ["Si", 0.1667, 0.5, 0.108], ["Si", 0.3333, 0.8333, 0.108], ["Si", 0.1667, 1.0, 0.108], ["Si", 0.3333, 0.3333, 0.108], ["Si", 0.5, 0.6667, 0.108], ["Si", 0.5, 0.1667, 0.108], ["Si", 0.6667, 0.5, 0.108], ["Si", 0.8333, 0.8333, 0.108], ["Si", 0.6667, 1.0, 0.108], ["Si", 0.8333, 0.3333, 0.108], ["Si", 0.0, 0.6667, 0.108], ["Si", 0.0, 0.1667, 0.108], ["C", 0.1667, 0.6667, 0.1216], ["C", 0.3333, 0.0, 0.1216], ["C", 0.1667, 0.1667, 0.1216], ["C", 0.3333, 0.5, 0.1216], ["C", 0.5, 0.8333, 0.1216], ["C", 0.5, 0.3333, 0.1216], ["C", 0.6667, 0.6667, 0.1216], ["C", 0.8333, 0.0, 0.1216], ["C", 0.6667, 0.1667, 0.1216], ["C", 0.8333, 0.5, 0.1216], ["C", 0.0, 0.8333, 0.1216], ["C", 0.0, 0.3333, 0.1216], ["Si", 0.1667, 0.6667, 0.1621], ["Si", 0.3333, 0.0, 0.1621], ["Si", 0.1667, 0.1667, 0.1621], ["Si", 0.3333, 0.5, 0.1621], ["Si", 0.5, 0.8333, 0.1621], ["Si", 0.5, 0.3333, 0.1621], ["Si", 0.6667, 0.6667, 0.1621], ["Si", 0.8333, 0.0, 0.1621], ["Si", 0.6667, 0.1667, 0.1621], ["Si", 0.8333, 0.5, 0.1621], ["Si", 0.0, 0.8333, 0.1621], ["Si", 0.0, 0.3333, 0.1621], ["C", 1.0, 0.5, 0.1754], ["C", 0.1667, 0.8333, 0.1754], ["C", 0.0, 0.0, 0.1754], ["C", 0.1667, 0.3333, 0.1754], ["C", 0.3333, 0.6667, 0.1754], ["C", 0.3333, 0.1667, 0.1754], ["C", 0.5, 0.5, 0.1754], ["C", 0.6667, 0.8333, 0.1754], ["C", 0.5, 1.0, 0.1754], ["C", 0.6667, 0.3333, 0.1754], ["C", 0.8333, 0.6667, 0.1754], ["C", 0.8333, 0.1667, 0.1754], ["Si", 1.0, 0.5, 0.2161], ["Si", 0.1667, 0.8333, 0.2161], ["Si", 0.0, 0.0, 0.2161], ["Si", 0.1667, 0.3333, 0.2161], ["Si", 0.3333, 0.6667, 0.2161], ["Si", 0.3333, 0.1667, 0.2161], ["Si", 0.5, 0.5, 0.2161], ["Si", 0.6667, 0.8333, 0.2161], ["Si", 0.5, 1.0, 0.2161], ["Si", 0.6667, 0.3333, 0.2161], ["Si", 0.8333, 0.6667, 0.2161], ["Si", 0.8333, 0.1667, 0.2161], ["C", 0.1667, 0.6667, 0.2296], ["C", 0.3333, 0.0, 0.2296], ["C", 0.1667, 0.1667, 0.2296], ["C", 0.3333, 0.5, 0.2296], ["C", 0.5, 0.8333, 0.2296], ["C", 0.5, 0.3333, 0.2296], ["C", 0.6667, 0.6667, 0.2296], ["C", 0.8333, 0.0, 0.2296], ["C", 0.6667, 0.1667, 0.2296], ["C", 0.8333, 0.5, 0.2296], ["C", 0.0, 0.8333, 0.2296], ["C", 0.0, 0.3333, 0.2296], ["H", 0.1667, 0.6667, 0.2526], ["H", 0.3333, 0.0, 0.2526], ["H", 0.1667, 0.1667, 0.2526], ["H", 0.3333, 0.5, 0.2526], ["H", 0.5, 0.8333, 0.2526], ["H", 0.5, 0.3333, 0.2526], ["H", 0.6667, 0.6667, 0.2526], ["H", 0.8333, 0.0, 0.2526], ["H", 0.6667, 0.1667, 0.2526], ["H", 0.8333, 0.5, 0.2526], ["H", 0.0, 0.8333, 0.2526], ["H", 0.0, 0.3333, 0.2526], ["O", 0.0755, 0.3988, 0.7754], ["O", 0.0622, 0.891, 0.6821], ["La", 0.9151, 0.472, 0.7251], ["La", 0.3367, 0.7726, 0.7255], ["O", 0.6447, 0.7092, 0.68], ["O", 0.0771, 0.8883, 0.7843], ["La", 0.535, 0.2968, 0.8602], ["O", 0.7704, 0.041, 0.6806], ["O", 0.6691, 0.8366, 0.6232], ["O", 0.6728, 0.8372, 0.9661], ["O", 0.562, 0.8015, 0.7453], ["O", 0.0773, 0.5772, 0.9039], ["O", 0.6794, 0.3333, 0.6246], ["O", 0.6682, 0.3315, 0.9636], ["La", 0.4886, 0.7574, 0.9326], ["La", 0.9827, 0.3499, 0.931], ["La", 0.5722, 0.1262, 0.9293], ["O", 0.8365, 0.1391, 0.622], ["O", 0.7463, 0.0345, 0.7901], ["O", 0.9491, 0.3086, 0.8389], ["O", 0.3602, 0.8695, 0.9112], ["La", 0.6603, 0.6968, 0.8582], ["La", 0.5643, 0.5977, 0.7217], ["O", 0.4639, 0.2762, 0.9082], ["La", 0.0367, 0.6601, 0.6589], ["O", 0.8286, 0.168, 0.9636], ["La", 0.8222, 0.2816, 0.7947], ["O", 0.0021, 0.4893, 0.6249], ["O", 0.3387, 0.6717, 0.6244], ["La", 0.5261, 0.8192, 0.7969], ["La", 0.622, 0.4803, 0.6532], ["O", 0.4877, 0.9723, 0.9664], ["O", 0.0064, 0.5222, 0.9651], ["La", 0.6681, 0.5061, 0.9296], ["O", 0.5752, 0.8763, 0.8489], ["La", 0.3427, 0.8255, 0.8618], ["O", 0.0325, 0.41, 0.688], ["O", 0.0436, 0.0074, 0.623], ["La", 0.9357, 0.5116, 0.8619], ["O", 0.0919, 0.9324, 0.9127], ["La", 0.9211, 0.9682, 0.7999], ["O", 0.0243, 0.0154, 0.9659], ["La", 0.5246, 0.2318, 0.7234], ["La", 0.7439, 0.0316, 0.7296], ["O", 0.6777, 0.9853, 0.9118], ["O", 0.0092, 0.1653, 0.905], ["La", 0.3291, 0.0886, 0.796], ["O", 0.8712, 0.5193, 0.808], ["O", 0.3082, 0.6685, 0.9658], ["La", 0.256, 0.4857, 0.6584], ["O", 0.2962, 0.131, 0.7453], ["O", 0.7017, 0.7357, 0.806], ["La", 0.1956, 0.3244, 0.7429], ["La", 0.8029, 0.098, 0.8694], ["O", 0.0938, 0.7015, 0.7406], ["O", 0.9743, 0.0581, 0.7462], ["O", 0.4706, 0.457, 0.8404], ["O", 0.5011, 0.5046, 0.9631], ["O", 0.2864, 0.643, 0.8236], ["O", 0.1658, 0.8258, 0.6228], ["La", 0.1124, 0.6884, 0.7943], ["O", 0.8406, 0.674, 0.6262], ["O", 0.3441, 0.1471, 0.966], ["La", 0.8303, 0.2732, 0.6561], ["O", 0.1576, 0.1399, 0.8218], ["O", 0.8477, 0.6831, 0.963], ["O", 0.1569, 0.3308, 0.6238], ["O", 0.4962, 0.009, 0.7063], ["O", 0.7722, 0.284, 0.8943], ["O", 0.3241, 0.5406, 0.7186], ["O", 0.4869, 0.0087, 0.6253], ["O", 0.7517, 0.2443, 0.7428], ["La", 0.1413, 0.7624, 0.9372], ["O", 0.1, 0.7598, 0.8469], ["La", 0.8623, 0.9083, 0.6554], ["O", 0.6526, 0.6992, 0.9092], ["La", 0.2311, 0.3991, 0.819], ["O", 0.461, 0.3659, 0.6947], ["O", 0.478, 0.51, 0.6232], ["O", 0.1637, 0.3312, 0.9634], ["La", 0.6341, 0.4967, 0.7927], ["La", 0.5188, 0.8635, 0.6563], ["O", 0.3546, 0.2054, 0.6223], ["La", 0.8585, 0.9273, 0.9299], ["O", 0.8085, 0.4784, 0.6834], ["La", 0.2705, 0.0253, 0.6501], ["O", 0.7346, 0.5289, 0.8746], ["O", 0.5781, 0.2613, 0.8084], ["O", 0.6808, 0.4761, 0.7447], ["O", 0.8782, 0.9247, 0.8543], ["La", 0.1095, 0.9713, 0.8636], ["O", 0.3566, 0.8883, 0.7821], ["La", 0.0823, 0.9231, 0.7328], ["La", 0.2306, 0.1961, 0.9317], ["O", 0.3724, 0.4105, 0.7781], ["O", 0.2758, 0.7315, 0.6776], ["O", 0.359, 0.0478, 0.8505]]}, "structure_after_r2scan": {"lattice_angstrom": [[9.228, 5.328, 0.0], [-9.228, 5.328, 0.0], [0.0, 0.0, 46.61]], "sites_fractional": [["Si", 0.9997, 0.4956, 0.5896], ["Si", 0.1669, 0.8329, 0.5876], ["Si", 0.0079, 0.0016, 0.588], ["Si", 0.1663, 0.3313, 0.588], ["Si", 0.331, 0.663, 0.5879], ["Si", 0.3388, 0.1755, 0.5875], ["Si", 0.4957, 0.5028, 0.5865], ["Si", 0.6653, 0.8333, 0.5871], ["Si", 0.4995, 0.0029, 0.5891], ["Si", 0.668, 0.3341, 0.5884], ["Si", 0.8316, 0.6685, 0.5889], ["Si", 0.8371, 0.1618, 0.5879], ["C", 0.1649, 0.6644, 0.5752], ["C", 0.334, 0.0029, 0.5752], ["C", 0.1697, 0.1684, 0.574], ["C", 0.3295, 0.4987, 0.5734], ["C", 0.4977, 0.8341, 0.5751], ["C", 0.5044, 0.3381, 0.5741], ["C", 0.6664, 0.6675, 0.5742], ["C", 0.8366, 0.9972, 0.5744], ["C", 0.6688, 0.1665, 0.5755], ["C", 0.8354, 0.5016, 0.5759], ["C", 0.0001, 0.8318, 0.5746], ["C", 0.9996, 0.3317, 0.5748], ["Si", 0.1658, 0.6656, 0.5344], ["Si", 0.3334, 0.0005, 0.5343], ["Si", 0.1671, 0.167, 0.5339], ["Si", 0.3322, 0.4995, 0.5336], ["Si", 0.4992, 0.8335, 0.5343], ["Si", 0.5009, 0.3342, 0.5339], ["Si", 0.667, 0.6669, 0.5339], ["Si", 0.8341, 0.9994, 0.534], ["Si", 0.6668, 0.1664, 0.5345], ["Si", 0.8339, 0.5005, 0.5347], ["Si", 0.9996, 0.8327, 0.5341], ["Si", 0.9999, 0.3334, 0.5342], ["C", 0.1667, 0.5, 0.5205], ["C", 0.3333, 0.8333, 0.5205], ["C", 0.1667, 1.0, 0.5205], ["C", 0.3333, 0.3333, 0.5205], ["C", 0.5, 0.6667, 0.5205], ["C", 0.5, 0.1667, 0.5205], ["C", 0.6667, 0.5, 0.5205], ["C", 0.8333, 0.8333, 0.5205], ["C", 0.6667, 1.0, 0.5205], ["C", 0.8333, 0.3333, 0.5205], ["C", 0.0, 0.6667, 0.5205], ["C", 0.0, 0.1667, 0.5205], ["Si", 0.1667, 0.5, 0.4799], ["Si", 0.3333, 0.8333, 0.4799], ["Si", 0.1667, 1.0, 0.4799], ["Si", 0.3333, 0.3333, 0.4799], ["Si", 0.5, 0.6667, 0.4799], ["Si", 0.5, 0.1667, 0.4799], ["Si", 0.6667, 0.5, 0.4799], ["Si", 0.8333, 0.8333, 0.4799], ["Si", 0.6667, 1.0, 0.4799], ["Si", 0.8333, 0.3333, 0.4799], ["Si", 0.0, 0.6667, 0.4799], ["Si", 0.0, 0.1667, 0.4799], ["C", 0.1667, 0.6667, 0.4664], ["C", 0.3333, 0.0, 0.4664], ["C", 0.1667, 0.1667, 0.4664], ["C", 0.3333, 0.5, 0.4664], ["C", 0.5, 0.8333, 0.4664], ["C", 0.5, 0.3333, 0.4664], ["C", 0.6667, 0.6667, 0.4664], ["C", 0.8333, 0.0, 0.4664], ["C", 0.6667, 0.1667, 0.4664], ["C", 0.8333, 0.5, 0.4664], ["C", 0.0, 0.8333, 0.4664], ["C", 0.0, 0.3333, 0.4664], ["Si", 0.1667, 0.6667, 0.4259], ["Si", 0.3333, 0.0, 0.4259], ["Si", 0.1667, 0.1667, 0.4259], ["Si", 0.3333, 0.5, 0.4259], ["Si", 0.5, 0.8333, 0.4259], ["Si", 0.5, 0.3333, 0.4259], ["Si", 0.6667, 0.6667, 0.4259], ["Si", 0.8333, 0.0, 0.4259], ["Si", 0.6667, 0.1667, 0.4259], ["Si", 0.8333, 0.5, 0.4259], ["Si", 0.0, 0.8333, 0.4259], ["Si", 0.0, 0.3333, 0.4259], ["C", 1.0, 0.5, 0.4125], ["C", 0.1667, 0.8333, 0.4125], ["C", 0.0, 0.0, 0.4125], ["C", 0.1667, 0.3333, 0.4125], ["C", 0.3333, 0.6667, 0.4125], ["C", 0.3333, 0.1667, 0.4125], ["C", 0.5, 0.5, 0.4125], ["C", 0.6667, 0.8333, 0.4125], ["C", 0.5, 1.0, 0.4125], ["C", 0.6667, 0.3333, 0.4125], ["C", 0.8333, 0.6667, 0.4125], ["C", 0.8333, 0.1667, 0.4125], ["Si", 1.0, 0.5, 0.3719], ["Si", 0.1667, 0.8333, 0.3719], ["Si", 0.0, 0.0, 0.3719], ["Si", 0.1667, 0.3333, 0.3719], ["Si", 0.3333, 0.6667, 0.3719], ["Si", 0.3333, 0.1667, 0.3719], ["Si", 0.5, 0.5, 0.3719], ["Si", 0.6667, 0.8333, 0.3719], ["Si", 0.5, 1.0, 0.3719], ["Si", 0.6667, 0.3333, 0.3719], ["Si", 0.8333, 0.6667, 0.3719], ["Si", 0.8333, 0.1667, 0.3719], ["C", 0.1667, 0.6667, 0.3583], ["C", 0.3333, 0.0, 0.3583], ["C", 0.1667, 0.1667, 0.3583], ["C", 0.3333, 0.5, 0.3583], ["C", 0.5, 0.8333, 0.3583], ["C", 0.5, 0.3333, 0.3583], ["C", 0.6667, 0.6667, 0.3583], ["C", 0.8333, 0.0, 0.3583], ["C", 0.6667, 0.1667, 0.3583], ["C", 0.8333, 0.5, 0.3583], ["C", 0.0, 0.8333, 0.3583], ["C", 0.0, 0.3333, 0.3583], ["H", 0.1667, 0.6667, 0.3354], ["H", 0.3333, 0.0, 0.3354], ["H", 0.1667, 0.1667, 0.3354], ["H", 0.3333, 0.5, 0.3354], ["H", 0.5, 0.8333, 0.3354], ["H", 0.5, 0.3333, 0.3354], ["H", 0.6667, 0.6667, 0.3354], ["H", 0.8333, 0.0, 0.3354], ["H", 0.6667, 0.1667, 0.3354], ["H", 0.8333, 0.5, 0.3354], ["H", 0.0, 0.8333, 0.3354], ["H", 0.0, 0.3333, 0.3354], ["Si", 0.9959, 0.5006, 0.9996], ["Si", 0.1666, 0.834, 0.0096], ["Si", 0.0041, 0.0054, 0.0001], ["Si", 0.1646, 0.3344, 0.9981], ["Si", 0.3282, 0.6656, 0.0001], ["Si", 0.3352, 0.1642, 0.9998], ["Si", 0.4971, 0.4995, 0.998], ["Si", 0.6667, 0.832, 0.0006], ["Si", 0.4996, 0.993, 0.0003], ["Si", 0.6652, 0.3316, 0.9981], ["Si", 0.832, 0.6661, 0.9976], ["Si", 0.8305, 0.1643, 0.9985], ["C", 0.1629, 0.6649, 0.0147], ["C", 0.3353, 0.9992, 0.0145], ["C", 0.1701, 0.1699, 0.0131], ["C", 0.331, 0.4997, 0.0124], ["C", 0.4984, 0.8289, 0.0141], ["C", 0.4998, 0.3332, 0.0123], ["C", 0.6664, 0.6646, 0.0126], ["C", 0.8345, 0.0004, 0.0132], ["C", 0.6645, 0.1648, 0.0126], ["C", 0.8303, 0.4997, 0.0125], ["C", 0.9981, 0.8335, 0.013], ["C", 0.998, 0.3335, 0.0124], ["Si", 0.166, 0.6655, 0.0553], ["Si", 0.3346, 0.0007, 0.0553], ["Si", 0.1675, 0.1685, 0.0536], ["Si", 0.3334, 0.4997, 0.0533], ["Si", 0.5002, 0.8322, 0.0541], ["Si", 0.5001, 0.334, 0.0532], ["Si", 0.6662, 0.6651, 0.0533], ["Si", 0.8337, 0.0009, 0.0537], ["Si", 0.6668, 0.1665, 0.0533], ["Si", 0.8315, 0.4992, 0.0533], ["Si", 0.9984, 0.8328, 0.0548], ["Si", 0.9991, 0.3328, 0.0532], ["C", 0.1667, 0.5, 0.0674], ["C", 0.3333, 0.8333, 0.0674], ["C", 0.1667, 1.0, 0.0674], ["C", 0.3333, 0.3333, 0.0674], ["C", 0.5, 0.6667, 0.0674], ["C", 0.5, 0.1667, 0.0674], ["C", 0.6667, 0.5, 0.0674], ["C", 0.8333, 0.8333, 0.0674], ["C", 0.6667, 1.0, 0.0674], ["C", 0.8333, 0.3333, 0.0674], ["C", 0.0, 0.6667, 0.0674], ["C", 0.0, 0.1667, 0.0674], ["Si", 0.1667, 0.5, 0.108], ["Si", 0.3333, 0.8333, 0.108], ["Si", 0.1667, 1.0, 0.108], ["Si", 0.3333, 0.3333, 0.108], ["Si", 0.5, 0.6667, 0.108], ["Si", 0.5, 0.1667, 0.108], ["Si", 0.6667, 0.5, 0.108], ["Si", 0.8333, 0.8333, 0.108], ["Si", 0.6667, 1.0, 0.108], ["Si", 0.8333, 0.3333, 0.108], ["Si", 0.0, 0.6667, 0.108], ["Si", 0.0, 0.1667, 0.108], ["C", 0.1667, 0.6667, 0.1216], ["C", 0.3333, 0.0, 0.1216], ["C", 0.1667, 0.1667, 0.1216], ["C", 0.3333, 0.5, 0.1216], ["C", 0.5, 0.8333, 0.1216], ["C", 0.5, 0.3333, 0.1216], ["C", 0.6667, 0.6667, 0.1216], ["C", 0.8333, 0.0, 0.1216], ["C", 0.6667, 0.1667, 0.1216], ["C", 0.8333, 0.5, 0.1216], ["C", 0.0, 0.8333, 0.1216], ["C", 0.0, 0.3333, 0.1216], ["Si", 0.1667, 0.6667, 0.1621], ["Si", 0.3333, 0.0, 0.1621], ["Si", 0.1667, 0.1667, 0.1621], ["Si", 0.3333, 0.5, 0.1621], ["Si", 0.5, 0.8333, 0.1621], ["Si", 0.5, 0.3333, 0.1621], ["Si", 0.6667, 0.6667, 0.1621], ["Si", 0.8333, 0.0, 0.1621], ["Si", 0.6667, 0.1667, 0.1621], ["Si", 0.8333, 0.5, 0.1621], ["Si", 0.0, 0.8333, 0.1621], ["Si", 0.0, 0.3333, 0.1621], ["C", 1.0, 0.5, 0.1754], ["C", 0.1667, 0.8333, 0.1754], ["C", 0.0, 0.0, 0.1754], ["C", 0.1667, 0.3333, 0.1754], ["C", 0.3333, 0.6667, 0.1754], ["C", 0.3333, 0.1667, 0.1754], ["C", 0.5, 0.5, 0.1754], ["C", 0.6667, 0.8333, 0.1754], ["C", 0.5, 1.0, 0.1754], ["C", 0.6667, 0.3333, 0.1754], ["C", 0.8333, 0.6667, 0.1754], ["C", 0.8333, 0.1667, 0.1754], ["Si", 1.0, 0.5, 0.2161], ["Si", 0.1667, 0.8333, 0.2161], ["Si", 0.0, 0.0, 0.2161], ["Si", 0.1667, 0.3333, 0.2161], ["Si", 0.3333, 0.6667, 0.2161], ["Si", 0.3333, 0.1667, 0.2161], ["Si", 0.5, 0.5, 0.2161], ["Si", 0.6667, 0.8333, 0.2161], ["Si", 0.5, 1.0, 0.2161], ["Si", 0.6667, 0.3333, 0.2161], ["Si", 0.8333, 0.6667, 0.2161], ["Si", 0.8333, 0.1667, 0.2161], ["C", 0.1667, 0.6667, 0.2296], ["C", 0.3333, 0.0, 0.2296], ["C", 0.1667, 0.1667, 0.2296], ["C", 0.3333, 0.5, 0.2296], ["C", 0.5, 0.8333, 0.2296], ["C", 0.5, 0.3333, 0.2296], ["C", 0.6667, 0.6667, 0.2296], ["C", 0.8333, 0.0, 0.2296], ["C", 0.6667, 0.1667, 0.2296], ["C", 0.8333, 0.5, 0.2296], ["C", 0.0, 0.8333, 0.2296], ["C", 0.0, 0.3333, 0.2296], ["H", 0.1667, 0.6667, 0.2526], ["H", 0.3333, 0.0, 0.2526], ["H", 0.1667, 0.1667, 0.2526], ["H", 0.3333, 0.5, 0.2526], ["H", 0.5, 0.8333, 0.2526], ["H", 0.5, 0.3333, 0.2526], ["H", 0.6667, 0.6667, 0.2526], ["H", 0.8333, 0.0, 0.2526], ["H", 0.6667, 0.1667, 0.2526], ["H", 0.8333, 0.5, 0.2526], ["H", 0.0, 0.8333, 0.2526], ["H", 0.0, 0.3333, 0.2526], ["O", 0.0241, 0.3918, 0.7703], ["O", 0.0317, 0.8917, 0.6815], ["La", 0.8863, 0.4555, 0.7255], ["La", 0.3029, 0.7679, 0.7221], ["O", 0.626, 0.7007, 0.6784], ["O", 0.0491, 0.8816, 0.7828], ["La", 0.5021, 0.2972, 0.8589], ["O", 0.705, 0.0202, 0.6797], ["O", 0.6593, 0.8361, 0.6222], ["O", 0.6667, 0.8334, 0.9658], ["O", 0.5336, 0.8083, 0.7408], ["O", 0.0553, 0.5789, 0.9032], ["O", 0.6709, 0.3355, 0.6238], ["O", 0.6669, 0.3316, 0.9627], ["La", 0.4797, 0.764, 0.933], ["La", 0.9622, 0.3433, 0.931], ["La", 0.5514, 0.1266, 0.9291], ["O", 0.8452, 0.1468, 0.6228], ["O", 0.7192, 0.0268, 0.7867], ["O", 0.9088, 0.301, 0.8374], ["O", 0.3419, 0.8642, 0.9109], ["La", 0.6346, 0.6982, 0.8572], ["La", 0.5328, 0.5953, 0.7207], ["O", 0.4463, 0.2773, 0.9076], ["La", 0.9997, 0.666, 0.6561], ["O", 0.8272, 0.1611, 0.9634], ["La", 0.7796, 0.2709, 0.7938], ["O", 0.9988, 0.4852, 0.6259], ["O", 0.3259, 0.6556, 0.6232], ["La", 0.4954, 0.8096, 0.7938], ["La", 0.5969, 0.4729, 0.6533], ["O", 0.4858, 0.9716, 0.9659], ["O", 0.0033, 0.5206, 0.9649], ["La", 0.656, 0.5079, 0.9291], ["O", 0.5459, 0.8712, 0.8473], ["La", 0.3134, 0.8183, 0.8613], ["O", 0.9815, 0.3267, 0.6994], ["O", 0.0282, 0.0033, 0.6229], ["La", 0.9092, 0.5072, 0.861], ["O", 0.0739, 0.9262, 0.9119], ["La", 0.8962, 0.964, 0.7984], ["O", 0.02, 0.0108, 0.9656], ["La", 0.4855, 0.2283, 0.7243], ["La", 0.7379, 0.0377, 0.7294], ["O", 0.6634, 0.989, 0.9115], ["O", 0.9974, 0.1645, 0.9039], ["La", 0.2976, 0.0745, 0.7966], ["O", 0.8376, 0.5127, 0.8059], ["O", 0.3015, 0.669, 0.9659], ["La", 0.1986, 0.4679, 0.6587], ["O", 0.269, 0.1487, 0.749], ["O", 0.6749, 0.7348, 0.8042], ["La", 0.1532, 0.3249, 0.739], ["La", 0.7821, 0.0971, 0.869], ["O", 0.0652, 0.693, 0.7388], ["O", 0.9485, 0.0427, 0.7441], ["O", 0.4387, 0.457, 0.8387], ["O", 0.4945, 0.5004, 0.9628], ["O", 0.2534, 0.6383, 0.8217], ["O", 0.1668, 0.8325, 0.623], ["La", 0.0786, 0.6792, 0.7927], ["O", 0.8267, 0.6729, 0.6247], ["O", 0.3399, 0.1411, 0.9654], ["La", 0.7815, 0.2483, 0.6556], ["O", 0.1331, 0.1419, 0.8199], ["O", 0.8443, 0.6788, 0.9623], ["O", 0.1631, 0.3277, 0.623], ["O", 0.3742, 0.0024, 0.7004], ["O", 0.7579, 0.2879, 0.8949], ["O", 0.2936, 0.5358, 0.7131], ["O", 0.4956, 0.0074, 0.625], ["O", 0.7013, 0.2271, 0.7419], ["La", 0.1218, 0.7534, 0.9368], ["O", 0.0725, 0.759, 0.8454], ["La", 0.8449, 0.9195, 0.6545], ["O", 0.6413, 0.7022, 0.9084], ["La", 0.2113, 0.4021, 0.8158], ["O", 0.4329, 0.3592, 0.6933], ["O", 0.4817, 0.5121, 0.6209], ["O", 0.1571, 0.3301, 0.9628], ["La", 0.6059, 0.4968, 0.7913], ["La", 0.4855, 0.8333, 0.654], ["O", 0.3553, 0.1972, 0.6224], ["La", 0.8474, 0.931, 0.9303], ["O", 0.7977, 0.462, 0.6812], ["La", 0.2592, 0.0283, 0.6535], ["O", 0.7064, 0.5238, 0.8717], ["O", 0.5437, 0.2579, 0.8066], ["O", 0.6544, 0.4807, 0.7435], ["O", 0.8532, 0.9229, 0.8527], ["La", 0.0841, 0.971, 0.8633], ["O", 0.3256, 0.8788, 0.7785], ["La", 0.0794, 0.9288, 0.7316], ["La", 0.2176, 0.1917, 0.9327], ["O", 0.3543, 0.4576, 0.7751], ["O", 0.2225, 0.6992, 0.6757], ["O", 0.3322, 0.0435, 0.85]]}, "definitions": "The barrier for holes is the channel's valence edge less the insulator's, and that for electrons is the insulator's conduction edge less the channel's. By our own rule, the glass's valence edge passes over one filled level for every 20 anions, which in oxides usually puts it 0.2 to 0.7 eV under the highest, and with nitrogen can put it further. Its conduction edge passes over up to as many empty levels that are spread over fewer than ten atoms.", "notes_on_the_results": {"known_limit": "Against 12 measured cases on GaN and SiC, ten of this method's conduction edges were within about 0.8 eV, as often high as low. MgO's was about 3 eV too low, and that of an oxide of Al and Ti 1.5 eV too high. So a change in the barrier for electrons between insulators was no better than predicting none. "}, "run_times": ["r²SCAN and HSE06 on the channel's crystal (8 atoms): 8 s on 16 vCPUs (Intel Xeon).", "melt, quench and vibrations of the glass with PET-MAD, 6 runs (90 atoms): 837 to 2,904 s each on 4 vCPUs (AMD EPYC, Intel Xeon).", "r²SCAN relaxation of the glass in the DFT code, 6 runs (90 atoms): 275 to 450 s each on 16 vCPUs (AMD EPYC, Intel Xeon).", "levels of the glass in the DFT code, once with HSE06 and twice with dielectric-dependent PBE0, 6 runs (90 atoms): 260 to 976 s each on 16 vCPUs (AMD EPYC, Intel Xeon).", "melt and quench of the insulator on the channel with PET-MAD, 10 runs (265 atoms): 684 to 1,823 s each on 16 vCPUs (AMD EPYC, Intel Xeon).", "r²SCAN relaxation of the stack in the DFT code, 10 runs (361 atoms): 187 to 464 s each on 16 vCPUs (AMD EPYC, Intel Xeon)."]}